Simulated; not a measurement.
{"formula": "Rb3CePm2Se6", "space_group": "C2/m", "property": "electric field gradients and quadrupole couplings", "method": {"name": "r²SCAN+rVV10", "program": "our DFT code", "known_error": "In our tests on 74 crystals, none a known magnet or with a U, 83 quadrupole couplings lay typically 10% from the measured ones, but small ones can be far off, and in four salts with nearly degenerate d orbitals Fe's Mössbauer splittings were mostly 1.6 to 3 times too large."}, "notes": ["The gradients are for atoms at rest. Vzz is the tensor's principal value of largest size. A coupling is the size of eQVzz/h, for the isotope's tabulated quadrupole moment Q (Stone, IAEA, INDC(NDS)-0833, 2021). A site's number counts its element's sites in the structure's order.", "Spin–orbit coupling is left out, which can move the gradients at and beside Ce. In our tests it moved some heavy elements' by next to nothing, and Bi's in Bi₂Se₃ by over half.", "The gradients are those of the magnetic state, whose order, uneven filling of the orbitals or slight distortion can give a site a gradient or an asymmetry that the structure's symmetry forbids. Where it makes a site's atoms differ, the largest is given. An NQR line leaves out the hyperfine field of that order, which would split it.", "Any hyperfine field from the 4f moments of Pm is left out.", "The remaining notes are on the crystal's structure and ground state.", "Pm is calculated as trivalent, with its 4f electrons held in the core, so their moment and levels are left out. Its PAW file is pslibrary's, regenerated with an added f projector that was set by agreement with VASP.", "r²SCAN leaves the 4f electron of trivalent Ce at the Fermi level, which can make an insulator a metal. A partly filled 4f shell has several states in r²SCAN, and a calculation can end in one that is up to 0.1 eV per atom above the lowest.", "r²SCAN+rVV10 can choose the wrong magnetic order, or give one to a crystal that really has none."], "caution": "The crystal's structure or ground state is in some doubt; see the notes after the results.", "structure": {"cell": {"a": 7.509, "b": 13.005, "c": 8.286, "beta": 107.58}, "sites": [["Rb", "2a", 0, 0, 0], ["Rb", "4g", 0, 0.3339, 0], ["Ce", "2d", 0, 0.5, 0.5], ["Pm", "4h", 0, 0.1667, 0.5], ["Se", "4i", 0.231, 0, 0.7024], ["Se", "8j", 0.2358, 0.3318, 0.7026]], "relaxed_in": "r²SCAN+rVV10", "starting_structure": "a calculated one from the Alexandria database"}, "values": {"sites": {"Rb1": {"Vzz_1e21_V_per_m2": -4.44, "asymmetry": 0.03, "Vzz_axis": "at 44° to its shortest bond (to Se)", "isotope": "87Rb", "quadrupole_coupling_size_MHz": 14.3, "highest_NQR_line_MHz": 7.17}, "Rb2": {"Vzz_1e21_V_per_m2": -4.42, "asymmetry": 0.02, "Vzz_axis": "at 46° to its shortest bond (to Se)", "isotope": "87Rb", "quadrupole_coupling_size_MHz": 14.3, "highest_NQR_line_MHz": 7.14}, "Ce": {"Vzz_1e21_V_per_m2": null}, "Pm": {"Vzz_1e21_V_per_m2": null}, "Se1": {"Vzz_1e21_V_per_m2": -1.1, "asymmetry": 0.16}, "Se2": {"Vzz_1e21_V_per_m2": -1.09, "asymmetry": 0.15}}}, "ground_state": {"method": "r²SCAN+rVV10", "program": "our DFT code", "energy_above_hull_meV_per_atom": 0, "magnetic_order_without_the_4f_moments_of_Pm": "ferromagnetic", "kind_of_order_is_decided_in_this_method": false}, "notes_on_the_results": {"notes": ["In 10²¹ V/m², Vzz comes out as +3.19 (asymmetry 0.01) at Ce. That isn't given as a value, since the f shell may be partly filled, and this calculation can't be relied on for which of its orbitals are filled.", "In 10²¹ V/m², Vzz comes out as +3.08 (asymmetry 0.00) at Pm. That isn't given as a value, since the 4f electrons are frozen as a round shell, which leaves out their own gradient.", "The remaining notes are on the crystal's structure and ground state.", "The magnetic order is undecided, since the lowest states are too close to rank with confidence. The spins lie 7.5 Å or more apart and hardly couple, so they would be paramagnetic at all but the lowest temperatures.", "Beside the open 4f shell of trivalent Ce, the gap in r²SCAN+rVV10 usually opens at the 4f levels, and one of this size was typically a third of HSE06's in our tests."]}, "run_times": {"this_property": ["Our DFT code, r²SCAN+rVV10 single point with electric field gradients, 2 runs (12 atoms, 100 k-points, spin-polarised): 76 s to 2.8 min each on 16 vCPUs (Intel Xeon)."]}}